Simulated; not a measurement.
{"formula": "Y2ScAlO6", "space_group": "P2_1/c", "property": "large polarons", "method": {"name": "r²SCAN, by Fröhlich's model and Feynman's solution of it, from the band masses, the Born charges and the vibrations at Γ", "program": "dft", "known_error": "In our tests on six simple semiconductors and halides, the electrons' coupling lay within 20% of the value that follows from measurements in five (listed by Devreese, arXiv:cond-mat/0004497) and was half of it in CuCl (whose measured phonon we took from memory), and holes, edges of d or f bands and compounds of Pb, Bi or Po weren't tested."}, "notes": ["Masses are in electron masses, at the polar phonons' energy from each band edge, and α is the Fröhlich coupling. The model leaves out short-range forces, which can trap a carrier whatever its α.", "Here k is in the reciprocal vectors of the cell that is given.", "The remaining notes are on the crystal's structure and ground state.", "The gap in r²SCAN is typically 20 to 30% too narrow, by our tests."], "caution": "Some of these results are doubtful; see the notes after them.", "values": {"electron_frohlich_coupling": 3.11, "electron_polaron_binding_meV": 250, "electron_polaron_mass_m_e": 3.0, "hole_frohlich_coupling": 3.51, "hole_polaron_binding_meV": 286, "hole_polaron_mass_m_e": null, "mean_longitudinal_polar_phonon_meV": 77}, "structure": {"cell": {"a": 5.293, "b": 5.548, "c": 9.266, "beta": 124.55}, "sites": [["Y", "4e", 0.2666, 0.062, 0.7498], ["Sc", "2a", 0, 0, 0], ["Al", "2d", 0.5, 0, 0.5], ["O", "4e", 0.1537, 0.039, 0.2617], ["O", "4e", 0.2624, 0.6884, 0.0544], ["O", "4e", 0.3736, 0.2083, 0.0584]], "relaxed_in": "r²SCAN", "starting_structure": "a calculated one from the Alexandria database"}, "ground_state": {"method": "r²SCAN", "program": "dft", "energy_above_hull_meV_per_atom": 31, "magnetic_order": "none"}, "notes_on_the_results": {"notes": ["ε∞ is 4.12 and ε₀ is 19.5, and 1/ε∞ − 1/ε₀, as a mean over directions, is 0.191. The longitudinal polar modes that screen most lie between 46 and 89 meV.", "Electrons, at the zone-boundary point k = (0.5, 0, 0): the conductivity mass is 1.5, and α uses ⟨√m⟩² = 1.5. Summed over the polar modes, α is 3.11, and with a mean phonon of 77 meV the length √(ħ/2mω) is 5.8 Å. The polaron is bound by 250 meV, and its mass is 3.0. So heavy a carrier, with so short a length, may really be a small polaron, which this model doesn't describe.", "Holes, at Γ: the conductivity mass is 2.0, and α uses ⟨√m⟩² = 1.9. Summed over the polar modes, α is 3.51, and with a mean phonon of 78 meV the length √(ħ/2mω) is 5.1 Å. The polaron is bound by 286 meV, and its mass is 5.5. With the band's anisotropy, the coupling adds to the polaron's mass, to first order, as α = 4.59 would in a round band. By direction and band, the masses run from about 0.45 to 4.2 or more, so one mass stands for them only roughly. So heavy a carrier, with so short a length, may really be a small polaron, which this model doesn't describe. The band is no ellipsoid, and by a rough estimate its warping could change the polaron's mass by over a fifth. So the polaron's mass counts as no value. Another valley at a point near k = (0.12, 0.37, −0.46), 0.15 eV further from the gap, is left out.", "Each band within 0.12 eV of an edge is calculated out to 0.4 Å⁻¹ from it, and interpolated smoothly between the calculated directions. The conductivity mass is from the carriers' mean squared speed in those bands, by Boltzmann's weights. Their kT is set to two fifths of the phonons' energy, so that a parabolic band's current would be carried at that energy.", "For the coupling and the range of masses, a band is taken as a parabola in each direction, which understates α and the polaron's mass where it flattens further out. Where it doesn't reach the phonons' energy, the parabola is fitted where it comes nearest to that, and is rough. In the coupling, a split-off band counts by its Boltzmann factor at 300 K, or is left out if it's over 0.04 eV away and flat in some direction. A polaron's mass is the conductivity mass times the factor that Feynman's whole solution gives for the ellipsoid that best fits its band."]}, "run_times": {"this_property": ["r²SCAN DFPT Γ-point phonons, permittivity and Born charges with their ground state (20 atoms, 48 k-points, further k-points of its own for the field's response): 38 s on 16 vCPUs (AMD EPYC).", "r²SCAN single point with band energies, 2 runs (20 atoms, 48 k-points, bands at 105 k-points): 10 to 12 s each on 16 vCPUs (AMD EPYC).", "r²SCAN single point with band energies, 3 runs (20 atoms, 48 k-points): from 10 s (bands at 16 k-points) to 19 s (bands at 25 k-points) on 4 vCPUs (AMD EPYC), summing to 44 s.", "Together these used 19 vCPU-minutes."]}}